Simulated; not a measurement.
{"formula": "TiMoZn2", "space_group": "P4/mmm", "property": "relaxed structure and formation energy", "method": {"name": "r²SCAN", "program": "dft", "known_error": "On alloys and other crystals with few anions or none in our tests, it missed measured formation enthalpies by 0.05 eV per atom and volumes by 1.5% on average. Its competing phases and elements may have used any of our builds. Put on one zero, their energies agreed within 0.13 meV per atom in nine of ten, but about one magnetic run in fifty ended in another state."}, "notes": ["A learned potential took the relaxation's first steps, and DFT finished it. No distortion of lower symmetry was looked for, except any that an order of spins or orbitals brings, so the crystal may be unstable against one.", "The hull is built from a list of measured and predicted phases of these elements, in the same method. Most of those were relaxed by a learned potential and then loosely by DFT, which in a few left the potential's cell as it was.", "In our tests the cohesive energies of 22 transition metals missed by 0.4 eV per atom on average, and a compound carries its elements' errors in proportion.", "The states at the Fermi level are averaged over about 0.1 eV.", "The formation energy is relative to ω-Ti (lower in r²SCAN than its usual form), bcc Mo and hcp Zn.", "Our list of phases has no other structure of this formula, so none was compared."], "values": {"formation_energy_eV_per_atom": -0.139, "energy_above_hull_meV_per_atom": 82, "cohesive_energy_eV_per_atom": 3.45, "band_gap_eV": 0.0, "states_at_fermi_level_per_eV_per_atom": 0.51, "unenhanced_sommerfeld_coefficient_mJ_per_K2_per_mol_of_atoms": 1.21, "density_g_per_cm3": 7.8, "volume_Å3_per_atom": 14.62, "magnetic_order": "none", "dimensions_of_bonding": 3, "is_polar": false, "nearest_neighbours_Å": {"Ti–Mo": 2.65, "Zn–Zn": 2.65}, "neighbours": {"Ti": "4 Mo at 2.65 Å and 8 Zn at 2.80 Å [cuboctahedron]", "Mo": "4 Ti at 2.65 Å and 8 Zn at 2.80 Å [cuboctahedron]", "Zn": "4 Zn at 2.65 Å, 4 Ti at 2.80 Å and 4 Mo at 2.80 Å [cuboctahedron]"}, "shortest_distances_of_other_pairs_Å": {"Ti–Ti": 3.75, "Mo–Mo": 3.75}, "lowest_mixture_of_other_formulas": [{"formula": "TiZn2", "space_group": "P6_3/mmc", "share_of_atoms": 0.663, "formation_energy_eV_per_atom": -0.29, "structure_is_from": "the Materials Project"}, {"formula": "TiMo8", "space_group": "I4/mmm", "share_of_atoms": 0.26, "formation_energy_eV_per_atom": -0.084, "structure_is_from": "OQMD"}, {"formula": "MoZn3", "space_group": "Pm-3m", "share_of_atoms": 0.077, "formation_energy_eV_per_atom": -0.078, "structure_is_from": "OQMD"}], "energy_above_that_mixture_meV_per_atom": 82}, "structure": {"cell": {"a": 3.749, "c": 4.159}, "sites": [["Ti", "1a", 0, 0, 0], ["Mo", "1c", 0.5, 0.5, 0], ["Zn", "2e", 0, 0.5, 0.5]], "relaxed_in": "r²SCAN", "before_relaxation": {"source": "a calculated one from the Alexandria database", "space_group": "P4/mmm", "cell": {"a": 3.78, "c": 4.19}, "sites": [["Ti", "1a", 0, 0, 0], ["Mo", "1c", 0.5, 0.5, 0], ["Zn", "2e", 0, 0.5, 0.5]]}}, "notes_on_the_results": {"notes": ["No lower state came from starting with parallel or opposed spins."]}, "run_times": {"relaxation_and_ground_state": ["The learned potential PET-MAD, first guess at the structure, which DFT may not use (4 atoms): 14 s on 4 vCPUs (Intel Xeon).", "r²SCAN single point, 11 runs: from 4 s (4 atoms, 588 k-points, light settings) to 20 s (8 atoms, 320 k-points, spin-polarised, light settings) on 4 vCPUs, summing to 1.9 min.", "r²SCAN relaxation (4 atoms, 600 k-points, 7 steps): 16 s on 4 vCPUs (Intel Xeon).", "r²SCAN relaxation (4 atoms, 3,600 k-points, 5 steps): 6 s on 16 vCPUs (AMD EPYC).", "r²SCAN single point with band energies (4 atoms, 720 k-points, bands at 326 k-points): 11 s on 4 vCPUs (AMD EPYC).", "Together these used 12 vCPU-minutes."]}}